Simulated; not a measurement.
{"formula": "IrGaSn3", "space_group": "C2/m", "property": "relaxed structure and formation energy", "method": {"name": "r²SCAN", "program": "dft", "known_error": "On alloys and other crystals with few anions or none in our tests, it missed measured formation enthalpies by 0.05 eV per atom and volumes by 1.5% on average. Its competing phases and elements may have used any of our builds. Put on one zero, their energies agreed within 0.13 meV per atom in nine of ten, but about one magnetic run in fifty ended in another state."}, "notes": ["A learned potential took the relaxation's first steps, and DFT finished it. No distortion of lower symmetry was looked for, except any that an order of spins or orbitals brings, so the crystal may be unstable against one.", "The values with spin–orbit coupling rest on a further run, with no atom moved. All the others leave it out.", "The hull is built from a list of measured and predicted phases of these elements, in the same method. Most of those were relaxed by a learned potential and then loosely by DFT, which in a few left the potential's cell as it was.", "In our tests the cohesive energies of 22 transition metals missed by 0.4 eV per atom on average, and a compound carries its elements' errors in proportion.", "The states at the Fermi level are averaged over about 0.1 eV.", "A label such as Sn1 counts that element's sites, in the structure's order.", "The formation energy is relative to fcc Ir, α-Ga and grey Sn.", "Our list of phases has no other structure of this formula, so none was compared.", "r²SCAN puts grey tin, the reference for Sn, about 0.1 eV per atom too far below white tin, the metal (against the real difference in Mehl et al., arXiv:2010.07168). So a metal's formation energy can be about 0.1 eV too high for each Sn atom, as our fit to measured intermetallics also finds, with a wide scatter. That changes its energy above the hull only where elemental Sn is a competing phase."], "values": {"formation_energy_eV_per_atom": -0.13, "energy_above_hull_meV_per_atom": 109, "cohesive_energy_eV_per_atom": 4.08, "band_gap_eV": 0.0, "states_at_fermi_level_per_eV_per_atom": 0.32, "unenhanced_sommerfeld_coefficient_mJ_per_K2_per_mol_of_atoms": 0.76, "density_g_per_cm3": 9.21, "volume_Å3_per_atom": 22.3, "magnetic_order": "none", "formation_energy_with_spin_orbit_eV_per_atom": -0.121, "band_gap_with_spin_orbit_eV": 0.0, "states_at_fermi_level_with_spin_orbit_per_eV_per_atom": 0.32, "dimensions_of_bonding": 3, "is_polar": false, "nearest_neighbours_Å": {"Ir–Ga": 2.51, "Ir–Sn": 2.72}, "neighbours": {"Ir": "2 Ga at 2.51 and 2.55 Å and 6 Sn (3 at 2.72, 2 at 2.79 and 1 at 2.81 Å)", "Ga": "2 Ir at 2.51 and 2.55 Å, 1 Ga at 2.72 Å and 5 Sn (2 at 2.98, 1 at 3.09 and 2 at 3.19 Å)", "Sn1": "2 Ir at 2.72 and 2.81 Å, 5 Sn (2 at 3.06, 1 at 3.23 and 2 at 3.34 Å) and 1 Ga at 3.09 Å", "Sn2": "2 Ir at 2.72 and 2.79 Å, 2 Ga at 2.98 and 3.19 Å and 5 Sn at 3.06 to 3.42 Å"}, "lowest_mixture_of_other_formulas": [{"formula": "Sn", "share_of_atoms": 0.378}, {"formula": "IrSn2", "space_group": "Fm-3m", "share_of_atoms": 0.333, "formation_energy_eV_per_atom": -0.298, "structure_is_from": "the Materials Project"}, {"formula": "Ir4Ga9", "space_group": "I4_1/acd", "share_of_atoms": 0.289, "formation_energy_eV_per_atom": -0.486, "structure_is_by_analogy": true}], "energy_above_that_mixture_meV_per_atom": 109}, "structure": {"cell": {"a": 10.284, "b": 8.474, "c": 6.453, "beta": 127.53}, "sites": [["Ir", "4i", 0.2447, 0, 0.121], ["Ga", "4i", 0.0558, 0, 0.2529], ["Sn", "4i", 0.4319, 0, 0.6687], ["Sn", "8j", 0.2079, 0.1912, 0.7368]], "relaxed_in": "r²SCAN", "before_relaxation": {"source": "a calculated one from the Alexandria database", "space_group": "C2/m", "cell": {"a": 10.416, "b": 8.535, "c": 6.501, "beta": 127.63}, "sites": [["Ir", "4i", 0.2436, 0, 0.1196], ["Ga", "4i", 0.0567, 0, 0.2547], ["Sn", "4i", 0.4359, 0, 0.6744], ["Sn", "8j", 0.2089, 0.1922, 0.736]]}}, "notes_on_the_results": {"notes": ["No moments survive from a start with parallel spins."]}, "run_times": {"relaxation_and_ground_state": ["The learned potential PET-MAD, first guess at the structure, which DFT may not use (10 atoms): 9 s on 4 vCPUs (AMD EPYC).", "r²SCAN single point, 2 runs (10 atoms): 21 s (180 k-points, light settings) and 24 s (45 k-points, spin-polarised) on 4 vCPUs (Intel Xeon).", "r²SCAN single point, 2 runs (10 atoms): 14 s (384 k-points) and 15 s (180 k-points, spin-polarised, light settings) on 16 vCPUs (Intel Xeon).", "r²SCAN relaxation, 2 runs (10 atoms): 15 s (180 k-points, 6 steps) and 28 s (384 k-points, 5 steps) on 16 vCPUs (Intel Xeon).", "r²SCAN single point with band energies (10 atoms, 6×6×6 k-mesh, bands at 282 k-points): 16 s on 16 vCPUs (Intel Xeon).", "r²SCAN single point with density of states (10 atoms, 100 k-points, 800-point k-mesh for the density of states): 14 s on 16 vCPUs (Intel Xeon).", "r²SCAN+SOC single point with density of states (10 atoms, 100 k-points, 800-point k-mesh for the density of states): 84 s on 16 vCPUs (Intel Xeon).", "Together these used 53 vCPU-minutes."]}}